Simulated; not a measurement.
{"formula": "PdPtF6", "space_group": "R-3", "property": "magnetic ordering temperature, exchange couplings and magnons", "method": {"name": "r²SCAN fit to collinear orders' energies, with a classical Monte Carlo", "program": "The DFT code and UppASD 6.0.2", "known_error": "On insulators in our tests, it came within a quarter of the measured ordering temperature for 8 of 17, and was mostly too high."}, "notes": ["The couplings are from the energies of collinear orders, with the relaxed crystal held. 18 runs were made, in cells of up to 32 atoms. The k-meshes have 24 to 49 points.", "The Curie–Weiss temperature is much rougher than an ordering temperature, and can have the wrong sign where couplings compete.", "A coupling's neighbours are the number of such pairs that an atom of its first site has, on average.", "With the same couplings, quantum spins S would have mean-field and Curie–Weiss temperatures (S + 1)/S times as large as these classical ones.", "The values leave out spin–orbit coupling.", "The remaining notes are on the crystal's structure and ground state.", "With spin–orbit coupling a gap in r²SCAN is usually too narrow, so it needn't be nearer the real one than the gap without.", "r²SCAN can choose the wrong magnetic order, or give one to a crystal that really has none."], "caution": "The crystal's structure or ground state is in some doubt; see the notes after the results.", "values": {"curie_temperature_K": 51, "mean_field_temperature_K": 60, "curie_weiss_temperature_K": 60, "model_keeps_the_order": true, "magnon_bandwidth_meV": 25, "spin_wave_stiffness_meV_Å2": 111, "exchange_stiffness_pJ_per_m": 0.85, "mean_spins_with_what_they_induce_μB": {"Pd": 2.0}, "chief_couplings": [{"pair": "Pd–Pd", "distance_Å": 5.04, "neighbours": 6, "J_meV": 0.51}, {"pair": "Pd–Pd", "distance_Å": 5.58, "neighbours": 6, "J_meV": 0.66}, {"pair": "Pd–Pd", "distance_Å": 7.52, "neighbours": 6, "J_meV": 1.45}, {"pair": "Pd–Pd", "distance_Å": 9.05, "neighbours": 6, "J_meV": -0.03}]}, "measured": ["Measured: Curie temperature 25 K.", "Measured: Curie-Weiss temperature 22 K (LiSbF6 type)."], "structure": {"cell": {"a": 5.035, "c": 14.303}, "sites": [["Pd", "3a", 0, 0, 0], ["Pt", "3b", 0, 0, 0.5], ["F", "18f", 0.0102, 0.3193, 0.4206]], "relaxed_in": "r²SCAN", "starting_structure": "a measured one from the Crystallography Open Database"}, "ground_state": {"method": "r²SCAN", "program": "dft", "energy_above_hull_meV_per_atom": 0, "magnetic_order": "ferromagnetic"}, "notes_on_the_results": {"notes": ["They are fitted to E = −Σ J e·e over pairs of unit vectors, so a positive J favours parallel spins. There are 6 couplings, out to 9.0 Å, which take in those of longer bonds. Of the couplings, 2 are too small to tell from none, and taken as none. The fit misses the energies by 0.02 meV per spin, where those energies span 12 meV per spin.", "All of one atom's couplings add up to: Pd +15.5 meV.", "In the model this order is stable against every small turn, so no spiral, canting or other order lies lower.", "The magnons are from linear spin-wave theory without anisotropy. Their stiffness is the geometric mean of three principal values that run from 98 to 140 meV Å².", "The remaining notes are on the crystal's structure and ground state.", "Without a U, the gap in r²SCAN of a compound with moments on an open d shell can be several times too narrow."]}, "run_times": {"this_property": ["r²SCAN single point, 2 runs (16 atoms, 49 k-points, spin-polarised): 13 to 35 s each on 4 vCPUs (Intel Xeon).", "r²SCAN single point, 16 runs (spin-polarised): from 5 s (16 atoms, 48 k-points) to 40 s (32 atoms, 24 k-points) on 16 vCPUs, summing to 5.6 min.", "UppASD, classical Heisenberg Monte Carlo temperature scan with the model's ground state and spin waves (1 spin and 12 couplings per cell, supercells of some thousands of spins): 16 s on 16 vCPUs (Intel Xeon).", "Together these used 98 vCPU-minutes."]}}